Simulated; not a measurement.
{"formula": "Ca2Ni3PtAs4", "space_group": "P-4m2", "property": "electric field gradients and quadrupole couplings", "method": {"name": "r²SCAN", "program": "our DFT code", "known_error": "In our tests on 74 crystals, 83 quadrupole couplings of various elements lay typically 10% from the measured ones, and within 25% four times in five, though small ones can be far off."}, "notes": ["The gradients are for atoms at rest. Vzz is the tensor's principal value of largest size. A coupling is the size of eQVzz/h, for the isotope's tabulated quadrupole moment Q (Stone, IAEA, INDC(NDS)-0833, 2021). A site's number counts its element's sites in the structure's order.", "Spin–orbit coupling is left out, which can move the gradients at and beside Pt. In our tests it moved some heavy elements' by next to nothing, and Bi's in Bi₂Se₃ by over half."], "caution": "Some of these results are doubtful; see the notes after them.", "structure": {"cell": {"a": 4.178, "c": 9.637}, "sites": [["Ca", "2g", 0, 0.5, 0.2539], ["Ni", "1a", 0, 0, 0], ["Ni", "2g", 0, 0.5, 0.6164], ["Pt", "1b", 0.5, 0.5, 0], ["As", "1c", 0.5, 0.5, 0.5], ["As", "1d", 0, 0, 0.5], ["As", "2g", 0, 0.5, 0.8567]], "relaxed_in": "r²SCAN", "starting_structure": "a calculated one from the Alexandria database"}, "values": {"sites": {"Ca": {"Vzz_1e21_V_per_m2": -0.12, "asymmetry": 0.78, "isotope": "43Ca", "quadrupole_coupling_size_MHz": 0.121, "highest_NQR_line_MHz": 0.024}, "Ni1": {"Vzz_1e21_V_per_m2": 0.79, "asymmetry": 0.0, "isotope": "61Ni", "quadrupole_coupling_size_MHz": 3.08, "highest_NQR_line_MHz": 1.54}, "Ni2": {"Vzz_1e21_V_per_m2": -1.03, "asymmetry": 0.39, "isotope": "61Ni", "quadrupole_coupling_size_MHz": 4.04, "highest_NQR_line_MHz": 2.07}, "Pt": {"Vzz_1e21_V_per_m2": null}, "As1": {"Vzz_1e21_V_per_m2": -11.1, "asymmetry": 0.0, "Vzz_axis": "along c", "isotope": "75As", "quadrupole_coupling_size_MHz": 83.2, "highest_NQR_line_MHz": 41.6}, "As2": {"Vzz_1e21_V_per_m2": -11.4, "asymmetry": 0.0, "Vzz_axis": "along c", "isotope": "75As", "quadrupole_coupling_size_MHz": 85.7, "highest_NQR_line_MHz": 42.8}, "As3": {"Vzz_1e21_V_per_m2": 3.74, "asymmetry": 0.1, "Vzz_axis": "at right angles to c", "isotope": "75As", "quadrupole_coupling_size_MHz": 28.1, "highest_NQR_line_MHz": 14.1}}}, "ground_state": {"method": "r²SCAN", "program": "our DFT code", "energy_above_hull_meV_per_atom": 46, "magnetic_order": "none"}, "notes_on_the_results": {"notes": ["In 10²¹ V/m², Vzz comes out as −3.03 (asymmetry 0.00) at Pt. That isn't given as a value, since it's what is left of large parts that cancel, on which our codes have disagreed.", "By Löwdin's projections, As1's p orbital along the axis of Vzz holds 1.39 electrons, and the two across it 1.16 each on average; As2's p orbital along the axis of Vzz holds 1.39 electrons, and the two across it 1.16 each on average; As3's p orbital along the axis of Vzz holds 1.27 electrons, and the two across it 1.30 each on average. These counts move charge from anions to cations, so they compare only between sites with like neighbours, and to about 0.03 electron. In our tests such counts followed large changes of a gradient, but not always those of about 10%.", "The gradient at Ni1 and Ni2 is less sure than the known error says. In our repeats of gradients over 0.3 × 10²¹ V/m² that passed our other checks, our DFT code's and VASP's sizes differed by over a quarter at 17 of 48 sites of Ni and 12 of 44 of Ir, against 4% of all others.", "At Ca, Ni1 and Ni2, a coarser mesh of k-points may change the gradient by up to a quarter, or by 0.04 × 10²¹ V/m² where it is small."]}, "run_times": {"this_property": ["Our DFT code, r²SCAN single point with electric field gradients, 2 runs (10 atoms): 23 s (1,152 k-points) and 35 s (2,352 k-points) on 16 vCPUs (AMD EPYC).", "Our DFT code, r²SCAN single point (10 atoms, 576 k-points): 64 s on 4 vCPUs (AMD EPYC).", "Together these used 20 vCPU-minutes."]}}